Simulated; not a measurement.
{"series": "Exchange of hydroxide, oxide or water for Cl⁻, and a proton, to give As(III) with n × chloride, at a net charge of 0", "what_changes": "the number of ligands, n", "about": "These values are gathered from the members' own records, and the series may have further members that aren't given here. A pair of members is compared in the methods that have both. The methods disagree on it if two put it in opposite orders, each by more than any stated margin, and it's otherwise too close to tell if one is within that margin. Signs are counted likewise. A percentage is null where the mean size is within the margin. Agreement between methods doesn't show that they're right.", "quantities": [{"quantity": "log₁₀ K of exchange, with 12 outer waters", "methods_and_checks": ["Single points in def2-TZVPD and SMD water, with any CCSD(T) in a local approximation (DLPNO) and near its basis limit, on B3LYP-D4's structures and vibrations of the lowest forms that a learned potential proposed, at 25 °C. Any CCSD(T) has ωB97M-V's outer waters. All methods share their arrangements, which scatter by about 6 kJ/mol a solute, so small differences between members may be chance. We found too few measured constants of this sort to check it. As a rough guide, this is the check of our binding constants. Against 553 binding constants that were measured, or follow from measured constants, ωB97M-V's values with 12 outer waters were 2.5 powers of ten off on average (50% of their mean size), with a mean error of +1.8."], "members": [{"member": "n = 1", "note": "[As(OH)₃] + Cl⁻ + H⁺ ⇌ [AsCl(OH)₂] + H₂O. Its record lists a doubt.", "ωB97M-V": -2.8, "PBE0-D3(BJ)": -3.2, "r²SCAN-D4": -3.9, "CCSD(T)": -1.3}, {"member": "n = 2", "note": "[AsCl(OH)₂] + Cl⁻ + H⁺ ⇌ [AsCl₂(OH)] + H₂O.", "ωB97M-V": -6.2, "PBE0-D3(BJ)": -6.3, "r²SCAN-D4": -7.1, "CCSD(T)": -3.8}, {"member": "n = 3", "note": "[AsCl₂(OH)] + Cl⁻ + H⁺ ⇌ [AsCl₃(H₂O)].", "ωB97M-V": -8.0, "PBE0-D3(BJ)": -8.6, "r²SCAN-D4": -9.3}], "agreement": {"margin": 0.5, "all methods": {"on_each_member's_sign": {"agree": 3, "disagree": 0}, "on_each_pair's_order": {"agree": 3, "disagree": 0}}, "PBE0-D3(BJ) against ωB97M-V": {"on_each_member's_sign": {"agree": 3, "disagree": 0}, "on_each_pair's_order": {"agree": 3, "disagree": 0}, "mean_difference": -0.367, "mean_absolute_difference_as_percent_of_the_mean_size": 6.5, "mean_absolute_difference_in_changes_between_members_as_percent_of_their_mean_size": 9.6}, "r²SCAN-D4 against ωB97M-V": {"on_each_member's_sign": {"agree": 3, "disagree": 0}, "on_each_pair's_order": {"agree": 3, "disagree": 0}, "mean_difference": -1.1, "mean_absolute_difference_as_percent_of_the_mean_size": 19.4, "mean_absolute_difference_in_changes_between_members_as_percent_of_their_mean_size": 7.7}, "CCSD(T) against ωB97M-V": {"on_each_member's_sign": {"agree": 2, "disagree": 0}, "on_each_pair's_order": {"agree": 1, "disagree": 0}, "mean_difference": 1.95, "mean_absolute_difference_as_percent_of_the_mean_size": 43.3, "mean_absolute_difference_in_changes_between_members_as_percent_of_their_mean_size": 26.5}}}, {"quantity": "log₁₀ K of exchange, with no outer waters", "methods_and_checks": ["Single points in def2-TZVPD and SMD water, with any CCSD(T) in a local approximation (DLPNO) and near its basis limit, on B3LYP-D4's structures and vibrations of the lowest forms that a learned potential proposed, at 25 °C. Each species' form was chosen by ωB97M-V, allowing for outer waters, and so needn't be its lowest without them, or in another method. We found too few measured constants of this sort to check it. As a rough guide, this is the check of our binding constants. Against 553 binding constants that were measured, or follow from measured constants, ωB97M-V's values with no outer waters were 9.3 powers of ten off on average (185% of their mean size), with a mean error of +9.3."], "members": [{"member": "n = 1", "note": "[As(OH)₃] + Cl⁻ + H⁺ ⇌ [AsCl(OH)₂] + H₂O. Its record lists a doubt.", "ωB97M-V": 1.8, "PBE0-D3(BJ)": 5.5, "r²SCAN-D4": 3.9, "LC-ωPBE-D3(BJ)": 4.6, "CCSD(T)": 4.9}, {"member": "n = 2", "note": "[AsCl(OH)₂] + Cl⁻ + H⁺ ⇌ [AsCl₂(OH)] + H₂O.", "ωB97M-V": 0.9, "PBE0-D3(BJ)": 4.8, "r²SCAN-D4": 3.7, "LC-ωPBE-D3(BJ)": 3.5, "CCSD(T)": 5.0}, {"member": "n = 3", "note": "[AsCl₂(OH)] + Cl⁻ + H⁺ ⇌ [AsCl₃] + H₂O.", "ωB97M-V": -0.6, "PBE0-D3(BJ)": 3.4, "r²SCAN-D4": 1.9, "LC-ωPBE-D3(BJ)": 2.3, "CCSD(T)": 3.3}], "agreement": {"margin": 0.5, "all methods": {"on_each_member's_sign": {"agree": 2, "disagree": 1}, "on_each_pair's_order": {"agree": 2, "disagree": 0, "too_close_to_tell": 1}}, "PBE0-D3(BJ) against ωB97M-V": {"on_each_member's_sign": {"agree": 2, "disagree": 1}, "on_each_pair's_order": {"agree": 3, "disagree": 0}, "mean_difference": 3.87, "mean_absolute_difference_as_percent_of_the_mean_size": 351.5, "mean_absolute_difference_in_changes_between_members_as_percent_of_their_mean_size": 12.5}, "r²SCAN-D4 against ωB97M-V": {"on_each_member's_sign": {"agree": 2, "disagree": 1}, "on_each_pair's_order": {"agree": 2, "disagree": 0, "too_close_to_tell": 1}, "mean_difference": 2.47, "mean_absolute_difference_as_percent_of_the_mean_size": 224.2, "mean_absolute_difference_in_changes_between_members_as_percent_of_their_mean_size": 29.2}, "LC-ωPBE-D3(BJ) against ωB97M-V": {"on_each_member's_sign": {"agree": 2, "disagree": 1}, "on_each_pair's_order": {"agree": 3, "disagree": 0}, "mean_difference": 2.77, "mean_absolute_difference_as_percent_of_the_mean_size": 251.5, "mean_absolute_difference_in_changes_between_members_as_percent_of_their_mean_size": 12.5}, "CCSD(T) against ωB97M-V": {"on_each_member's_sign": {"agree": 2, "disagree": 1}, "on_each_pair's_order": {"agree": 2, "disagree": 0, "too_close_to_tell": 1}, "mean_difference": 3.7, "mean_absolute_difference_as_percent_of_the_mean_size": 336.4, "mean_absolute_difference_in_changes_between_members_as_percent_of_their_mean_size": 41.7}}}, {"quantity": "the product's shortest bond from the centre to that ligand, in Å", "methods_and_checks": ["B3LYP-D4 in C-PCM water, with no outer waters. Each species' form was chosen by ωB97M-V, allowing for outer waters, and so needn't be its lowest without them, or in another method."], "members": [{"member": "n = 1", "note": "In [AsCl(OH)₂].", "B3LYP-D4": 2.306}, {"member": "n = 2", "note": "In [AsCl₂(OH)].", "B3LYP-D4": 2.237}, {"member": "n = 3", "note": "In [AsCl₃].", "B3LYP-D4": 2.233}]}]}